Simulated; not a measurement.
{"formula": "AmTa4O11", "space_group": "P6_322", "property": "plasma frequency and Fermi velocity", "method": {"name": "r²SCAN", "program": "The DFT code and BoltzTraP2 26.3.1", "known_error": "In our tests on 28 metals, its plasma frequencies missed the measured ones by 13% in the median and were mostly too high, most of all in the magnets Fe and FeSn, at 1.7 and 2.6 times the measured."}, "notes": ["BoltzTraP2 interpolated the bands from 5120 irreducible k-points. The sums over the Fermi surface are at 300 K, without spin–orbit coupling. The plasma frequency is Drude's, unscreened. All electrons are taken to have one mean free path λ, which isn't calculated. Correlations that make electrons heavier are left out.", "In reality an actinide's 5f bands are much changed by spin–orbit coupling and by correlation, which are left out, so these figures are only a rough guide wherever those bands reach the Fermi level.", "These are the figures of the magnetic order that is given, and can change much with that order.", "The remaining notes are on the crystal's structure and ground state.", "Nearly all the compounds of Am from which the hull is built are copies of like elements' compounds, so a missing competing phase is likelier than usual.", "A partly filled 5f shell has several states in r²SCAN, and a calculation can end in one that is up to 0.1 eV per atom above the lowest, with another gap and another ranking of the magnetic orders. In our tests against measurement, r²SCAN bound trivalent americium too weakly, by about 0.8 eV for each Am atom, and tetravalent by 0.4. So it can make americium divalent where it really isn't.", "The ground state's moments on americium are the spins alone, without the orbital moments that spin–orbit coupling brings. In trivalent americium, the usual kind, the orbital moment cancels the spin, so americium may really have no moment.", "r²SCAN puts the filled 5f levels of americium too high and the empty ones too low, which can close a gap, and then makes its magnetic order unreliable.", "Without a U, r²SCAN can turn an insulating oxide or halide with moments into a metal.", "r²SCAN can give a metal moments that are too large, or that the real one lacks, and can choose the wrong order."], "caution": "The crystal's structure or ground state is in some doubt; see the notes after the results.", "structure": {"cell": {"a": 6.258, "c": 12.389}, "sites": [["Am", "2c", "1/3", "2/3", 0.25], ["Ta", "2d", "1/3", "2/3", 0.75], ["Ta", "6g", 0.6436, 0, 0], ["O", "4f", "1/3", "2/3", 0.0336], ["O", "6g", 0.2447, 0, 0], ["O", "12i", 0.0592, 0.4344, 0.6548]], "relaxed_in": "r²SCAN", "starting_structure": "a guess, made by putting other elements into another crystal's structure, with its cell estimated from like compounds, by learned potentials and a fit to DFT's volumes"}, "values": {"plasma_frequency_eV": 0.43, "rms_fermi_velocity_1e5_m_per_s": 0.61, "resistivity_times_mean_free_path_1e-16_ohm_m2": 231, "lowest_plasma_frequency_eV": 0.21, "highest_plasma_frequency_eV": 0.68, "resistivity_times_mean_free_path_along_best_axis_1e-16_ohm_m2": 107, "resistivity_times_mean_free_path_along_worst_axis_1e-16_ohm_m2": 551, "spin_polarisation_of_current_percent": 68}, "ground_state": {"method": "r²SCAN", "program": "dft", "energy_above_hull_meV_per_atom": 0, "magnetic_order": "ferromagnetic", "kind_of_order_is_decided_in_this_method": false}, "notes_on_the_results": {"notes": ["The plasma frequency is 0.21 eV in the ab plane and 0.68 along c, with a root mean square of 0.43.", "The resistivity times λ is 551 × 10⁻¹⁶ Ω m² in the ab plane and 107 along c, with a harmonic mean of 231.", "The mean plasma frequency is 0.39 eV for the majority spin and 0.17 eV for the minority spin, which add in squares. In these sums the two spins have 0.21 and 0.03 states per eV and atom, with root-mean-square velocities of 0.60 and 0.69 × 10⁵ m/s. With one relaxation time, the current's spin polarisation is 68%, in favour of the majority spin.", "The remaining notes are on the crystal's structure and ground state.", "The magnetic order is undecided, since the lowest states are too close to rank with confidence."]}, "run_times": {"this_property": ["r²SCAN single point with band energies, 21 runs (32 atoms, 256 k-points, spin-polarised): from 78 s (bands at 30 k-points) to 33 min (bands at 732 k-points) on 16 vCPUs, summing to 4.4 h.", "BoltzTraP2, band interpolation and Boltzmann transport, 6 runs (32 atoms): from 3 s (17 bands, 30 irreducible k-points) to 38 s (18 bands, 1,859 irreducible k-points) on 4 vCPUs, summing to 67 s.", "BoltzTraP2, band interpolation and Boltzmann transport (32 atoms, 18 bands, 5,120 irreducible k-points): 2.8 min on 32 vCPUs (AMD EPYC).", "Together these used 72 vCPU-hours."]}}